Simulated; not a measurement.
{"formula": "In5GaF8", "space_group": "I-4", "property": "Raman spectrum", "method": {"name": "harmonic modes at Γ, from force constants, Born charges and Raman tensors by perturbation theory in r²SCAN, with Placzek's formula for a powder's areas at 532 nm and 300 K, off resonance", "program": "The DFT code, with our own scripts for the modes, their symmetries and their areas", "known_error": "In our tests on 40 insulators, half of 110 measured Raman lines were met within 1.4%, and nine in ten within 7%; none of those crystals had an imaginary mode at Γ."}, "notes": ["Strongest means of largest area. Widths aren't calculated, and a narrow line may stand taller.", "A mode whose frequency is imaginary or zero has no Raman strength.", "Only a few kinds of bond are examined in naming a mode's motion, so it may also stretch others.", "An imaginary frequency means that in r²SCAN the crystal would distort along that vibration.", "A negative frequency is an imaginary one.", "Stability away from Γ wasn't calculated.", "The remaining notes are on the crystal's structure and ground state.", "The gap of a halide in r²SCAN is typically 25 to 35% too narrow, by our tests."], "caution": "Some of these results are doubtful; see the notes after them.", "values": {"lines_allowed_by_symmetry": 29, "strongest_line_cm-1": null, "strongest_line_percent_of_area": null, "strongest_line_efficiency_1e-9_per_cm_per_sr": null, "total_efficiency_1e-9_per_cm_per_sr": null, "lines": [{"frequency_cm-1": -28, "symmetry": "E", "area_percent_of_strongest": null, "kinetic_energy_and_motion": "F 67%, In 29%"}, {"frequency_cm-1": 29, "symmetry": "A", "area_percent_of_strongest": null, "kinetic_energy_and_motion": "In 91%"}, {"frequency_cm-1": 31, "symmetry": "E", "area_percent_of_strongest": null, "kinetic_energy_and_motion": "In 66%, F 34%"}, {"frequency_cm-1": 45, "symmetry": "B", "area_percent_of_strongest": null, "kinetic_energy_and_motion": "F 40%, Ga 30%, In 30%; shifts GaF₄ groups"}, {"frequency_cm-1": 50, "symmetry": "E", "area_percent_of_strongest": null, "kinetic_energy_and_motion": "In 69%, F 21%"}, {"frequency_cm-1": 51, "symmetry": "B", "area_percent_of_strongest": null, "kinetic_energy_and_motion": "In 90%"}, {"frequency_cm-1": 56, "symmetry": "A", "area_percent_of_strongest": null, "kinetic_energy_and_motion": "F 94%; turns GaF₄ groups"}, {"frequency_cm-1": 58, "symmetry": "E", "area_percent_of_strongest": null, "kinetic_energy_and_motion": "In 46%, F 35%, Ga 19%"}, {"frequency_cm-1": 78, "symmetry": "A", "area_percent_of_strongest": null, "kinetic_energy_and_motion": "In 94%"}, {"frequency_cm-1": 80, "symmetry": "B", "area_percent_of_strongest": null, "kinetic_energy_and_motion": "In 95%"}, {"frequency_cm-1": 94, "symmetry": "B", "area_percent_of_strongest": null, "kinetic_energy_and_motion": "In 91%"}, {"frequency_cm-1": 96, "symmetry": "E", "area_percent_of_strongest": null, "kinetic_energy_and_motion": "In 89%"}, {"frequency_cm-1": 139, "symmetry": "A", "area_percent_of_strongest": null, "kinetic_energy_and_motion": "F 92%; bends GaF₄ groups"}, {"frequency_cm-1": 147, "symmetry": "E", "area_percent_of_strongest": null, "kinetic_energy_and_motion": "F 87%"}, {"frequency_cm-1": 150, "symmetry": "A", "area_percent_of_strongest": null, "kinetic_energy_and_motion": "F 67%, In 33%"}, {"frequency_cm-1": 153, "symmetry": "B", "area_percent_of_strongest": null, "kinetic_energy_and_motion": "F 97%; bends GaF₄ groups"}, {"frequency_cm-1": 159, "symmetry": "A", "area_percent_of_strongest": null, "kinetic_energy_and_motion": "In 67%, F 33%"}, {"frequency_cm-1": 172, "symmetry": "B", "area_percent_of_strongest": null, "kinetic_energy_and_motion": "F 74%, Ga 16%"}, {"frequency_cm-1": 175, "symmetry": "E", "area_percent_of_strongest": null, "kinetic_energy_and_motion": "F 78%"}, {"frequency_cm-1": 186, "symmetry": "B", "area_percent_of_strongest": null, "kinetic_energy_and_motion": "F 95%"}, {"frequency_cm-1": 194, "symmetry": "E", "area_percent_of_strongest": null, "kinetic_energy_and_motion": "F 80%, Ga 17%; bends GaF₄ groups"}, {"frequency_cm-1": 199, "symmetry": "A", "area_percent_of_strongest": null, "kinetic_energy_and_motion": "F 100%"}, {"frequency_cm-1": 201, "symmetry": "B", "area_percent_of_strongest": null, "kinetic_energy_and_motion": "F 83%"}, {"frequency_cm-1": 217, "symmetry": "B", "area_percent_of_strongest": null, "kinetic_energy_and_motion": "F 97%"}, {"frequency_cm-1": 217, "symmetry": "E", "area_percent_of_strongest": null, "kinetic_energy_and_motion": "F 94%"}, {"frequency_cm-1": 288, "symmetry": "A", "area_percent_of_strongest": null, "kinetic_energy_and_motion": "F 99%"}, {"frequency_cm-1": 601, "symmetry": "A", "area_percent_of_strongest": null, "kinetic_energy_and_motion": "F 100%; stretches Ga–F symmetrically"}, {"frequency_cm-1": 605, "symmetry": "B", "area_percent_of_strongest": null, "kinetic_energy_and_motion": "F 75%, Ga 25%; stretches Ga–F antisymmetrically"}, {"frequency_cm-1": 612, "symmetry": "E", "area_percent_of_strongest": null, "kinetic_energy_and_motion": "F 74%, Ga 26%; stretches Ga–F antisymmetrically"}], "optical_modes_by_where_symmetry_allows_them": {"Raman": "9A", "Raman and infrared": "10B + 10E"}, "mean_electronic_permittivity": 4.32}, "structure": {"cell": {"a": 7.323, "c": 10.393}, "sites": [["In", "2a", 0, 0, 0], ["In", "8g", 0.0167, 0.2429, 0.6229], ["Ga", "2c", 0, 0.5, 0.25], ["F", "8g", 0.0144, 0.3103, 0.8444], ["F", "8g", 0.0713, 0.313, 0.1532]], "relaxed_in": "r²SCAN", "starting_structure": "a calculated one from the Alexandria database"}, "ground_state": {"method": "r²SCAN", "program": "dft", "energy_above_hull_meV_per_atom": 87, "magnetic_order": "none"}, "notes_on_the_results": {"notes": ["Its lines under 50 cm⁻¹ aren't counted among the strongest, in the shares or in the efficiencies. They lie close to the laser's own line, and their areas go nearly as the inverse square of an unsure frequency. As calculated, and in percent of the strongest line above 50 cm⁻¹, those areas are 19 at 29, 6 at 31, 1 at 45 and 7 at 50 cm⁻¹.", "By the unsettled areas, the line of largest area above 50 cm⁻¹, at 601 cm⁻¹ and of symmetry A, has an efficiency of 320 × 10⁻⁹ per cm and steradian, and 27% of the area of all the transverse lines above 50 cm⁻¹. Together, they have 1181 × 10⁻⁹ per cm and steradian.", "No strongest line or area counts as a value, since the structure is unstable as calculated.", "In the vibration at 601 cm⁻¹, with the largest move of an atom taken as 0.1 Å, the first-order changes of length include +0.10 Å for Ga–F (1.78 Å long).", "For the three strongest lines above 50 cm⁻¹ by the unsettled areas, the sites with at least 15% of the kinetic energy are: F2 (100%) in the A line at 601 cm⁻¹; In2 (92%) in the B line at 80 cm⁻¹; F2 (66%) and F1 (26%) in the A line at 139 cm⁻¹. An element's sites are numbered in the structure's order.", "With a least direct gap of only 2.68 eV in r²SCAN, the Raman strengths are rough, and in our test a gap of 1.2 eV gave ZnO the wrong strongest line. They grow fast as a gap narrows, so any error in the gap shows in them, and a laser of 2.33 eV that is near the real gap, or above it, gives other strengths, by resonance.", "Polar modes are given at their transverse frequencies, with only the Raman area that is scattered within about 15 cm⁻¹ of those. Their longitudinal and oblique waves scatter at other frequencies, up to 623 cm⁻¹, and are left out of the lines, the total and the shares."]}, "run_times": {"this_property": ["r²SCAN DFPT Γ-point phonons, permittivity and Born charges with their ground state (14 atoms, 4×4×4 k-mesh, further k-points of its own for the field's response): 2.4 min on 16 vCPUs (AMD EPYC).", "r²SCAN DFPT Raman tensors and χ⁽²⁾ with their ground state (14 atoms, 4×4×4 k-mesh, further k-points of its own for the field's response): 81 s on 16 vCPUs (AMD EPYC).", "Together these used 61 vCPU-minutes."]}}